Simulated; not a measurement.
{"formula": "CdTe", "space_group": "F-43m", "property": "the electronic and static permittivities, Born charges and optical vibrations at Γ", "method": {"name": "the dielectric response, starting from the crystal as relaxed in B3LYP", "program": "our DFT code", "run_in": "B3LYP", "by_quantity": ["birefringence: B3LYP, of the electrons alone, at long wavelengths; in size", "refractive index: B3LYP, of the electrons alone, at long wavelengths"], "in_general": "Perturbation theory gives the electronic permittivity and, except in most magnets, the Born charges. Where it can't take the ground state's functional, another stands in. Harmonic vibrations give the ions' part. Against measurements, r²SCAN's electronic permittivity was typically 5% off (HSE06's 2%), at worst 31% high or 66% low, and the top frequency 3%. Across 120 crystals, r²SCAN's static permittivity was typically 4% off below 20, and 21% above. Our DFT code gives the electrons' response and force constants. A repeat uses VASP. Our own scripts take slopes where runs give only forces or Berry phases, impose symmetry and sum rules, find the modes, and apply Gonze and Lee's formulas."}, "caution": "Some of these results are doubtful; see the notes after them.", "structure": {"cell": {"a": 6.681}, "sites": [["Cd", "4a", 0, 0, 0], ["Te", "4c", 0.25, 0.25, 0.25]], "relaxed_in": "B3LYP", "starting_structure": "a measured one from the Crystallography Open Database"}, "values": {"electronic_permittivity": 7.44, "static_permittivity": 11.4, "refractive_index": 2.728, "birefringence": 0, "lowest_optical_vibration_at_Γ_in_cm⁻¹": 126, "highest_vibration_at_Γ_without_the_longitudinal_shift_in_cm⁻¹": 126, "highest_vibration_at_Γ_with_the_longitudinal_shift_in_cm⁻¹": 156}, "notes_on_the_results": {"notes": ["Our DFT code calculated the response to a field and the vibrations at Γ by perturbation theory in B3LYP, for the relaxed crystal. The field's k-mesh was a little too coarse. So the response is corrected by two thirds of the change that r²SCAN shows from that mesh to a converged one, since HSE06's electronic permittivity changed by about that share in our tests. Uncorrected, its mean is 7.32.", "Electronic permittivity ε∞, with the ions held: 7.44. Well below the gap and above the vibrations, the mean gives a refractive index of 2.728.", "Born charges in e, as means over directions: Cd +2.39, Te −2.39.", "Static permittivity, with the ions free and the cell held: 11.4. The ions' part comes from the vibration at 126 cm⁻¹, whose kinetic energy is 53% Cd and 47% Te.", "Optical vibrations at Γ, without the longitudinal shift, in cm⁻¹: 126* (×3). Those marked * are infrared-active. With the field that a long polar wave brings, the highest frequency in any direction is 156 cm⁻¹."], "on_the_method": {"caveats": ["Our DFT code calculated the response to a field and the vibrations at Γ by perturbation theory in B3LYP, for the relaxed crystal. The field's k-mesh was a little too coarse. So the response is corrected by two thirds of the change that r²SCAN shows from that mesh to a converged one, since HSE06's electronic permittivity changed by about that share in our tests."]}}, "run_times": {"this_calculation": ["Our DFT code, B3LYP DFPT Γ-point phonons with their ground state (2 atoms, 7×7×7 k-mesh): 3.9 min on 16 vCPUs (Intel Xeon).", "Our DFT code, B3LYP single point (2 atoms, 5×5×5 k-mesh): 20 s on 16 vCPUs (Intel Xeon).", "Our DFT code, B3LYP DFPT permittivity and Born charges with their ground state (2 atoms, 5×5×5 k-mesh): 17 s on 16 vCPUs (Intel Xeon).", "Our DFT code, B3LYP DFPT permittivity and Born charges with their ground state (2 atoms, 432 k-points): 65 s on 32 vCPUs (Intel Xeon).", "Our DFT code, r²SCAN DFPT permittivity and Born charges with their ground state, 3 runs (2 atoms): from 7 s (5×5×5 k-mesh) to 44 s (7×7×7 k-mesh, 10×10×10 non-uniform k-mesh for the field's response in a reduced basis) on 4 vCPUs (AMD EPYC), summing to 71 s.", "Together these used 1.9 vCPU-hours."]}}